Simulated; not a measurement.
{"formula": "Nb2CoZn3", "space_group": "P6_3/mmc", "property": "optical response and colour of a metal", "method": {"name": "r²SCAN", "program": "dft", "known_error": "In our tests on 21 metals, its reflectance near 633 nm missed the measured one by 4 percentage points in the median, but by 19 to 28 in copper, TiN and AuAl₂, and in an earlier test by 38 in VN."}, "notes": ["The spectrum is that of independent particles, without local fields or spin–orbit coupling. The free electrons' damping isn't calculated, but taken as 0.1 eV. The transitions between bands are smeared by 0.1 eV, and their lifetimes, which would smooth peaks and dips, are left out.", "A reflectance is a flat surface's at normal incidence, and the colour is that of its mirror reflection in daylight. They and ε are means over polarisations. The film is free-standing and has that mean ε, and the sunlight is AM1.5G. The sphere is far smaller than the wavelength, and a value for a range is a mean over photon energy.", "These are the figures of the magnetic order that is given, and can change much with that order. The plasma energy and colour can be far off if the moments are false.", "The lowest plasmon is taken as the first energy at which ε₁ rises through zero with an ε₂ under 2, or under 5 if that zero is sharp. The strongest peak of energy loss can lie far higher. Over 8 eV ε₁ often grazes zero, so the plasmon can be many eV wide, and another zero could have counted. Its energy hasn't been tested against measurement.", "The remaining notes are on the crystal's structure and ground state.", "r²SCAN puts the magnetic metals Cr, Fe and Co too low in energy beside many of their compounds, so one that has been made can seem unstable, most of all where that element is among its competing phases.", "r²SCAN can give a metal moments that are too large, or that the real one lacks, and can choose the wrong order."], "structure": {"cell": {"a": 4.928, "c": 8.17}, "sites": [["Nb", "4f", "1/3", "2/3", 0.0615], ["Co", "2a", 0, 0, 0], ["Zn", "6h", 0.831, 0.662, 0.25]], "relaxed_in": "r²SCAN", "starting_structure": "a calculated one from the Alexandria database"}, "values": {"unscreened_plasma_energy_of_free_electrons_eV": 2.96, "polarisation_of_plasmon_and_onset": "none, as they are those of the mean ε", "lowest_plasmon_eV": 16.58, "interband_onset_eV": null, "reflectance_percent": {"450 nm": 53, "550 nm": 56, "633 nm": 55, "650 nm": 55}, "permittivity_at_633_nm": {"ε1": 0.98, "ε2": 23}, "interband_ε2": {"0.5 eV": 72, "0.75 eV": 52, "1 eV": 43, "1.25 eV": 36, "1.5 eV": 30, "2 eV": 23, "3 eV": 15, "5 eV": 5.4}, "colour_CIELAB": {"L*": 79, "a*": 1, "b*": 2, "C*": 2}, "sunlight_absorbed_by_an_opaque_piece_percent": 41, "daylight_through_a_10_nm_film_percent": 21, "width_of_hyperbolic_range_eV": 0.0, "absorption_of_a_small_sphere_in_water_um2_per_um3": {"400 to 700 nm": 14, "700 to 1350 nm": 4.5}, "mean_interband_ε2_from_800_to_2500_nm": 44}, "ground_state": {"method": "r²SCAN", "program": "dft", "energy_above_hull_meV_per_atom": 58, "magnetic_order": "antiferromagnetic"}, "notes_on_the_results": {"notes": ["The free electrons' plasma energy is 2.96 eV (2.9 across c and 3.0 along c). The mean ε₁ first rises through zero at 0.91 eV, but with an ε₂ of 46 that is too damped to count as a plasmon. The lowest zero that is sharp, or has little loss, is the plasmon at 16.58 eV. By axis, the lowest plasmons are: none under 8 eV (a zero at 0.60 eV is too damped) across c and 5.37 eV (a zero at 1.05 eV is too damped) along c.", "Up to 8 eV, the mean ε₂ of the transitions between bands has a local peak of 9.5 at 6.7 eV. It is already over 1 at 0.3 eV, the lowest energy that is looked at, so no onset is given. A clear window, in which it stays under 1 just above the plasmon, is looked for only where the plasmon lies under 5 eV.", "At 633 nm, by axis, ε is 2.3 + 22i across c and −1.6 + 25i along c. Depending on the polarisation, it reflects 54% across c and 58% along c, a contrast of 4 points.", "Between 0.5 and 5 eV, a small sphere of it in water absorbs with its most prominent peak at 4.84 eV, where its cross-section for each volume is 89 μm² per μm³ and ε is −2.8 + 4.7i for the polarisation that absorbs most. The sphere's plasmon needs ε₁ near −3.5 and a small ε₂.", "From 0.60 eV to 1.05 eV, ε₁ is negative for one polarisation and positive for another, and that is the widest of several such stretches. But to count as hyperbolic it has to be larger in size than ε₂ in both, and no such range is 0.05 eV wide. Within that stretch it comes nearest at 0.96 eV, where ε is 3.0 + 47i across c and −3.5 + 39i along c."]}, "run_times": {"this_property": ["r²SCAN single point with independent-particle optics (12 atoms, 600 k-points, 165 bands, k·p interpolation between the k-points, spin-polarised): 73 s on 16 vCPUs (Intel Xeon)."]}}